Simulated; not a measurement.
{"formula": "Ba2Sr8Pd", "space_group": "P-1", "property": "magnetic moments under pressure", "method": {"name": "r²SCAN, from cells of slightly less and more volume with the shape and atoms relaxed, at 0 K", "program": "dft", "known_error": "In our tests of r²SCAN on three strongly magnetic metals, the net moment's fall with pressure was within 12% of the measured one in two of them, but three times too small in YFe₂, and in 29 crystals whose d ln m/d ln V was 1 or more, another meta-GGA found no magnetic order in half, and typically differed by a factor of two in the rest."}, "notes": ["The remaining notes are on the crystal's structure and ground state.", "r²SCAN can give a metal moments that are too large, or that the real one lacks, and can choose the wrong order."], "caution": "The crystal's structure or ground state is in some doubt; see the notes after the results.", "values": {"log_moment_slope_with_log_volume": -0.05, "hydrostatic_bulk_modulus_GPa": 11.7}, "structure": {"cell": {"a": 7.593, "b": 7.571, "c": 11.581, "alpha": 71.04, "beta": 83.65, "gamma": 71.12}, "sites": [["Ba", "2i", 0.25, 0.4488, 0.6001], ["Sr", "2i", 0.245, 0.2405, 0.0033], ["Sr", "2i", 0.2459, 0.6575, 0.1912], ["Sr", "2i", 0.2458, 0.8498, 0.8054], ["Sr", "2i", 0.2506, 0.0541, 0.3973], ["Pd", "1a", 0, 0, 0]], "relaxed_in": "r²SCAN", "starting_structure": "a calculated one from the Alexandria database"}, "ground_state": {"method": "r²SCAN", "program": "dft", "energy_above_hull_meV_per_atom": 2, "magnetic_order": "ferromagnetic", "kind_of_order_is_decided_in_this_method": false}, "notes_on_the_results": {"notes": ["With 2% less and more volume (steps of 0.02 in ln V), and the shape and atoms relaxed, in the same magnetic order, the pressure changes by +0.24 and −0.23 GPa, which is a bulk modulus of 11.7 GPa. Each 1% of volume changes a by 0.37%, b by 0.33% and c by 0.32%, and the angles too.", "The integral of the spin density's size, which is 0.41 μB per atom, changes by +0.04% when squeezed and by −0.14% when stretched, so d ln m/d ln V is −0.05. The net moment changes by +0.051 and −0.050 μB per formula unit.", "The remaining notes are on the crystal's structure and ground state.", "The magnetic order is undecided, since a rougher run with opposed spins, which are slight within the atomic spheres, ended near or below parallel spins and wasn't followed up."]}, "run_times": {"this_property": ["r²SCAN relaxation in a fixed cell, 11 runs (11 atoms, 168 k-points, spin-polarised): from 3.3 min (2 steps) to 6.6 min (4 steps) on 16 vCPUs (AMD EPYC), summing to 51 min."]}}